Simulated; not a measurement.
{"fragment": "CHCC", "formula": "C3H", "face": "θ-CuAl₂(101)", "about": "Part of a network of reactions for the thermal atomic layer deposition of CuAl2 on itself. The slab was cut from the crystal at rev-vdW-DF2's lattice (a = 6.044, c = 4.870 Å), and is 6.3 Å thick, with its lowest 42% of atoms held and Al and Cu outermost. In rev-vdW-DF2 its surface energy is 20% above that of the lowest face that was tried, (001), at chemical potentials midway between those of the film's equilibria with its two neighbouring solids. In rev-vdW-DF2's tests of this slab with Cl, CO and an adatom, a finer k-mesh than the energies' moved an energy of adsorption by up to 0.03 eV (2.5%), a wider cell (where the site was the same) by 0.01 eV (1.1%), and more held layers by 0.11 eV (10.4%), where the percentages are of those energies' mean size. By rev-vdW-DF2's static energies this ending would take up more Al even at the film's Al-poor limit, so a lone fragment here binds to a face that would probably be partly covered. The film is taken to be this form of the crystal, though it may grow in another, or be amorphous.", "method": "Plane-wave PAW DFT. rev-vdW-DF2 made the structures and vibrations, from starts that learned potentials proposed, and r²SCAN+rVV10, optB88-vdW and RPBE are single points on those structures. optB88-vdW is close kin to rev-vdW-DF2, so their agreement shows little, and RPBE has no dispersion, so it binds large fragments too weakly. A star marks what is adsorbed. Each fragment is alone in its cell on a clean face, where a film that grows is crowded and rough. Energies are electronic, with no zero-point energy unless they say so. The slab is Al48Cu24, with its lowest 30 atoms held, in a cell of 1.41 nm² by 22.5 Å, with a dipole correction. Its k-mesh is 2×2 shifted for structures and 3×3 shifted for energies, which are extrapolated from a Gaussian smearing of 0.2 eV. Each energy had a search for lower electronic states. rev-vdW-DF2's also tested for a magnet, and the other methods have spin only where it found one. Free molecules and solids were relaxed in rev-vdW-DF2 too, in cells and meshes of their own, and each method has one cutoff for them and the slab. Atoms count as bonded within 1.22 times the sum of their covalent radii plus 0.1 Å, and hollows of different stacking aren't told apart. Wavenumbers are with the slab held still, so by the reduced mass the stretch of a bond to one of its atoms is too low, by up to about half where that atom is much the lighter.", "search": "The learned potential PET-MAD relaxed 112 starts, which were made by docking it at random sites. It then tried 64 changes to the lowest. Another learned potential relaxed 144 more starts. DFT relaxed 5 of the proposed structures.", "known_errors": ["Against 9 binding energies of H, O and small molecules on Ru, Rh and Ir, derived from measurements, the mean absolute error was 0.33 eV (29% of the mean size) in rev-vdW-DF2, 0.49 (43%) in r²SCAN+rVV10, 0.33 (29%) in optB88-vdW and 0.29 (25%) in RPBE. In rev-vdW-DF2, all of them were too strong. RPBE's error is mostly that of NH₃ and two alkanes, which it binds too weakly or not at all. In rev-vdW-DF2, 7 differences between them of over 0.2 eV (0.61 on average) were 25% off, and 100% had the right sign. So rev-vdW-DF2 missed our pass mark (0.2 eV and 25%, with differences under 50% off and 85% right in sign). Trends between faces are barely tested. No measured case had a halogen, a precursor or a large ligand, or was on Mo or a compound.", "A random 75 early fragments were searched again, about three times as hard and from another seed. In rev-vdW-DF2 that found a state over 0.1 eV lower (3% of a mean formation energy) in 6 of them, by at most 0.8 eV. The larger ones among them had had about 50 to 65 starts on PET-MAD, where later ones have 112."], "formation_energy_eV": {"reaction": "3 CH4(g) → CHCC* + 5.5 H2(g)", "rev-vdW-DF2": 4.89, "r²SCAN+rVV10": 5.36, "optB88-vdW": 4.78, "RPBE": 5.82, "range": "1.04 eV, 20% of their mean size (0.58 eV without RPBE)", "signs": "agree"}, "in_rev-vdW-DF2": {"bonded": "C to 3 Al; C to 1 Al; C to 1 Al and 1 Cu", "bonds_to_the_slab_Å": {"C1–Al(s)": [2.02, 2.1, 2.16], "C2–Al(s)": [2.55], "C3–Al(s)": [2.06], "C3–Cu(s)": [2.17]}, "own_bonds_Å": {"C1–C2": 1.32, "C2–C3": 1.33, "C3–H4": 1.09}, "bader_charge_e": -2.27, "bader_charges_e": {"C1": -1.38, "C2": -0.4, "C3": -0.6, "H4": 0.1}, "work_function_eV": {"clean": 4.6, "with_it": 4.4}, "d_band_centre_of_the_bonded_atoms_when_clean_eV": -3.3, "largest_move_of_a_slab_atom_Å": 0.82, "wavenumbers_cm-1": "229 243 266 350 372 496 530 652 888 1147 1706 3096", "poses_and_their_eV_above_it_on_the_structures_mesh": [["C to 3 Al; C to 1 Al; C to 1 Al and 1 Cu", 0.0], ["C to 2 Al and 1 Cu; C to 1 Al; C to 1 Al and 1 Cu", 0.19], ["C to 2 Al and 1 Cu; C to 1 Al; C to 1 Al and 1 Cu", 0.2], ["C to 2 Al and 1 Cu; C to 1 Cu; C to 1 Al", 0.27], ["C to 2 Al and 1 Cu; C to 1 Al and 1 Cu", 0.29]], "structure_Å": "C1 0.00 0.00 0.11; C2 1.04 0.31 0.87; C3 2.19 0.84 1.26; H4 2.59 0.88 2.28; Al(s) 0.99 -0.30 -1.78; Al(s) -1.28 1.50 -0.33; Al(s) -1.06 -1.80 -0.05; Al(s) 2.11 2.42 -0.06; Cu(s) 3.20 -0.37 -0.22"}, "notes_on_the_results": {"doubts": ["It moves an atom of the slab by 0.82 Å, so it doesn't simply lie on the face as that was cut."]}, "run_times": ["a search for a fragment's poses with the learned potential PET-MAD (76 atoms): 557 s on 16 vCPUs (Intel Xeon).", "relaxations with a learned potential, and not DFT (76 atoms): 19 s on one shared H100.", "rev-vdW-DF2 relaxation of a slab, 6 runs (72 to 76 atoms): 53 to 90 s each on 16 vCPUs (AMD EPYC, Intel Xeon).", "rev-vdW-DF2 single point on a slab, with a search for lower electronic states, 3 runs (72 to 76 atoms): 18 to 405 s each on 16 vCPUs (AMD EPYC, Intel Xeon).", "r²SCAN+rVV10 single point on a slab, with a search for lower electronic states, 2 runs (72 to 76 atoms): 152 to 323 s each on 16 vCPUs (Intel Xeon).", "optB88-vdW single point on a slab, with a search for lower electronic states, 2 runs (72 to 76 atoms): 28 to 45 s each on 16 vCPUs (AMD EPYC).", "RPBE single point on a slab, with a search for lower electronic states, 2 runs (72 to 76 atoms): 21 to 28 s each on 16 vCPUs (AMD EPYC).", "rev-vdW-DF2 force constants of an adsorbate by finite differences in the DFT code (76 atoms): 688 s on 16 vCPUs (Intel Xeon)."]}